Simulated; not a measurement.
{"formula": "AlAs", "space_group": "P6_3mc", "property": "relaxed structure and formation energy", "method": {"name": "r²SCAN", "program": "dft", "known_error": "On compounds other than oxides and halides in our tests, it missed measured formation enthalpies by 0.06 eV per atom and volumes by 1.6% on average. Its competing phases and elements may have used any of our builds. Put on one zero, their energies agreed within 0.13 meV per atom in nine of ten, but about one magnetic run in fifty ended in another state."}, "notes": ["A learned potential took the relaxation's first steps, and DFT finished it. No distortion of lower symmetry was looked for, except any that an order of spins or orbitals brings, so the crystal may be unstable against one.", "The hull is built from a list of measured and predicted phases of these elements, in the same method. Most of those were relaxed by a learned potential and then loosely by DFT, which in a few left the potential's cell as it was.", "The formation energy is relative to fcc Al and black As (not its usual form).", "The list of phases keeps few compounds that are far from stable, so others may well be bound, and the lowest mixture would then be lower.", "The relaxed crystal is itself among the listed phases, one from the Materials Project.", "The gap in r²SCAN is typically 20 to 30% too narrow, by our tests."], "structure": {"cell": {"a": 4.007, "c": 6.586}, "sites": [["Al", "2b", "1/3", "2/3", 0], ["As", "2b", "1/3", "2/3", 0.3744]], "relaxed_in": "r²SCAN", "before_relaxation": {"source": "a calculated one from the Alexandria database", "space_group": "P6_3mc", "cell": {"a": 4.046, "c": 6.648}, "sites": [["Al", "2b", "1/3", "2/3", 0], ["As", "2b", "1/3", "2/3", 0.3745]]}}, "values": {"formation_energy_eV_per_atom": -0.62, "energy_above_hull_meV_per_atom": 6, "cohesive_energy_eV_per_atom": 3.85, "band_gap_eV": 2.13, "gap_is_direct": false, "least_direct_gap_eV": 2.29, "density_g_per_cm3": 3.7, "volume_Å3_per_atom": 22.89, "magnetic_order": "none", "dimensions_of_bonding": 3, "is_polar": true, "nearest_neighbours_Å": {"Al–As": 2.46}, "neighbours": {"Al": "4 As (3 at 2.46 and 1 at 2.47 Å) [AlAs₄ tetrahedron]", "As": "4 Al (3 at 2.46 and 1 at 2.47 Å)"}, "lowest_mixture_of_other_formulas": [{"formula": "Al", "share_of_atoms": 0.5}, {"formula": "As", "share_of_atoms": 0.5}], "energy_above_that_mixture_meV_per_atom": -620}, "measured": ["Measured on AlAs (F-43m): band gap 2.16 eV.", "Measured on AlAs (zinc blende, F-43m): band gap 2.15 eV (300 K, indirect).", "Measured on AlAs (cubic, F-43m): band gap 2.16 eV (indirect).", "Measured on AlAs (sphalerite, F-43m): cohesive energy 172.35 kcal/mol (heat of atomization from formation and evaporation heats).", "Measured on AlAs (F-43m): cohesive energy 178.9 kcal/mol.", "Measured on AlAs (F-43m): cohesive energy 3.78 eV per atom.", "Measured on AlAs (zincblende, F-43m): density 3.76 g/cm³.", "Measured on AlAs (zincblende, F-43m): density 3.76 g/cm³ (calculated from lattice parameter).", "Measured on AlAs (F-43m): formation enthalpy -27.8 kcal/mol (298 K).", "Measured on AlAs (F-43m): formation enthalpy -116.32 kJ/mol, or -0.60279 eV/atom (298.15 K).", "Measured on AlAs (F-43m): smallest direct gap 3.02 eV (300 K).", "Measured on AlAs (zincblende, F-43m): smallest direct gap 2.95 eV (300 K).", "Measured on AlAs (F-43m): volume 22.67 Å³/atom (diffraction)."], "notes_on_the_results": {"notes": ["Through its 4 As, Al shares corners with 12 Al (Al–As–Al 109 to 110°).", "The crystal lies 6 meV per atom above another structure of this formula, a measured one (COD 1540257) in space group F-43m. That structure has a formation energy of −0.626 eV per atom and 22.9 Å³ per atom, and is listed with 2 atoms in its primitive cell. On its own mesh of k-points, that structure's gap is 1.9 eV in r²SCAN.", "No moments survive from a start with parallel spins.", "The band gap is indirect, from Γ to a point near k = (0.5, 0, 0.38). The least direct gap lies at Γ. Here k is in the reciprocal axes of the conventional cell."]}, "run_times": {"relaxation_and_ground_state": ["The learned potential PET-MAD, first guess at the structure, which DFT may not use (4 atoms): 10 s on 4 vCPUs (Intel Xeon).", "r²SCAN single point, 2 runs (4 atoms): 4 s (486 k-points) and 6 s (144 k-points, spin-polarised) on 4 vCPUs (AMD EPYC).", "r²SCAN relaxation (4 atoms, 144 k-points, 4 steps): 7 s on 4 vCPUs (AMD EPYC).", "r²SCAN single point with band energies, 2 runs (4 atoms, 144 k-points): 5 s (bands at 75 k-points) and 5 s (bands at 17 k-points) on 4 vCPUs (AMD EPYC).", "Together these used 2.5 vCPU-minutes."]}}